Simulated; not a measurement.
{"formula": "La4Ga2N", "space_group": "C2/m", "property": "magnetic ground state among collinear orders", "method": {"name": "r²SCAN", "program": "dft", "known_error": "On metals with no moment on V to Ni or in an f shell in our tests, it told rightly whether a magnet has a net moment or is an antiferromagnet in 4 of 7, gave moments to 7 of 18 that have no magnetic order, and made weak magnets' moments several times too large. Its competing phases and elements may have used any of our builds. Put on one zero, their energies agreed within 0.13 meV per atom in nine of ten, but about one magnetic run in fifty ended in another state."}, "notes": ["The moments are spins alone, and a site's is that within a sphere whose radius is about 0.4 of its atom's shortest bond.", "A label such as La2 counts that element's sites, in the structure's order."], "caution": "Some of these results are doubtful; see the notes after them.", "values": {"magnetic_order": "antiferromagnetic", "kind_of_order_is_decided_in_this_method": true, "net_moment_μB_per_formula_unit": 0.0, "site_moments_μB": {"La2": [0.05, -0.05]}, "list_of_orders": [{"order": "the ground state's order", "energy_meV_per_magnetic_atom": -17.1}, {"order": "parallel spins", "energy_meV_per_magnetic_atom": 0}, {"order": "no moments", "energy_meV_per_magnetic_atom": 19.8}]}, "structure": {"cell": {"a": 13.074, "b": 3.91, "c": 8.958, "beta": 125.59}, "sites": [["La", "4i", 0.0856, 0, 0.343], ["La", "4i", 0.3473, 0, 0.9306], ["Ga", "4i", 0.3859, 0, 0.3391], ["N", "2a", 0, 0, 0]], "relaxed_in": "r²SCAN", "starting_structure": "a calculated one from the Alexandria database"}, "ground_state": {"method": "r²SCAN", "program": "dft", "energy_above_hull_meV_per_atom": 59}, "notes_on_the_results": {"notes": ["By their coarse meshes of k-points, the list's energies can be several meV off.", "Spins are parallel out to 3.42 Å, and opposed in all of the La2–La2 pairs at 3.91 Å and in half at 3.94 Å. The spins form (110) layers 1.1 to 2.5 Å apart, two up and two down. The pairs that N bridges at over 140° are La–N–La at 5.20 Å (180°), all opposed. Only some starts reach its moments, and DFT often gives such a metal moments that the real one lacks, so this one's may not be real.", "This is the lowest state found from seven collinear starts. The list's distances and energies, per magnetic atom, are from rougher runs with fewer k-points, on the structure relaxed from parallel spins. With the two compared states relaxed and with the full k-points, this state lies 19.2 meV per magnetic atom below parallel spins. Most of the moment lies outside the spheres of the atoms that count as magnetic, so these energies aren't couplings between those atoms' spins. The atoms that count as magnetic here are half of the La."]}}